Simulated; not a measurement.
{"formula": "Cs2KTmF6", "space_group": "Fm-3m", "property": "band gap", "method": {"name": "HSE06, without phonons or spin–orbit coupling", "program": "our DFT code"}, "notes": ["Real 4f levels can lie within the gap, and absorb light below it.", "The remaining notes are on the crystal's structure and ground state.", "Tm is calculated as trivalent, with its 4f electrons held in the core, so their moment and levels are left out. Its PAW file is pslibrary's, regenerated with an added f projector that was set by agreement with VASP.", "Tm's empty 4f level may really lie below the conduction band, and narrow the gap."], "values": {"band_gap_eV": 8.84, "gap_type": "direct", "valence_top_at": "Γ", "conduction_bottom_at": "Γ", "least_direct_gap_eV": 8.84}, "structure": {"cell": {"a": 9.361}, "sites": [["Cs", "8c", 0.25, 0.25, 0.25], ["K", "4a", 0, 0, 0], ["Tm", "4b", 0.5, 0.5, 0.5], ["F", "24e", 0.273, 0, 0]], "relaxed_in": "r²SCAN", "starting_structure": "a guess, made by putting other elements into another crystal's structure, and relaxing or resizing it with learned potentials"}, "ground_state": {"method": "r²SCAN", "program": "our DFT code", "energy_above_hull_meV_per_atom": 0, "band_gap_eV": 7.62, "magnetic_order_without_4f_moments": "none"}, "notes_on_the_results": {"on_the_method": {"known_error": "In our tests on 19 halides to which it gave over 6 eV, HSE06 was 2 eV narrower than the measured gap on average."}}, "run_times": {"this_property": ["Our DFT code, HSE06 single point with band energies (10 atoms, 3×3×3 k-mesh, bands at 3 k-points): 41 s on 16 vCPUs (Intel Xeon)."]}}